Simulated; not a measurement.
{"formula": "SrCa2Zn2In2", "space_group": "R-3m", "property": "Bader charges", "method": {"name": "r²SCAN, with Bader's analysis of the density", "program": "our DFT code", "known_error": "In our tests on over 100 crystals, our DFT code's and VASP's mean charges of an element differed by 0.01 e in the median, and by about 0.3 e at most, in perchlorates, where our DFT code's match a calculation with all the electrons."}, "notes": ["A Bader charge is not an oxidation state: in a salt it's usually smaller, and in an alloy it also counts how the atoms share the space.", "Our own script averages the atoms' charges, and gives any maximum of the density on a bond between two like atoms of a non-metal or metalloid to those atoms.", "Electrons between the atoms, as in an electride, count as an atom's unless the density has a maximum there."], "values": {"mean_charges_e": {"Sr": 1.39, "Ca": 1.28, "Zn": -0.61, "In": -1.36}, "mean_basin_volumes_Å3": {"Sr": 22.2, "Ca": 17.4, "Zn": 28.1, "In": 42.6}}, "structure": {"cell": {"a": 4.789, "c": 29.94}, "sites": [["Sr", "3a", 0, 0, 0], ["Ca", "6c", 0, 0, 0.1276], ["Zn", "6c", 0, 0, 0.4084], ["In", "6c", 0, 0, 0.2552]], "relaxed_in": "r²SCAN", "starting_structure": "a calculated one from the Alexandria database"}, "ground_state": {"method": "r²SCAN", "program": "our DFT code", "energy_above_hull_meV_per_atom": 52, "magnetic_order": "none"}, "run_times": {"this_property": ["Our DFT code, r²SCAN single point with Bader charges (7 atoms, 512 k-points): 21 s on 4 vCPUs (Intel Xeon)."]}}